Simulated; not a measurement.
{"formula": "CaMn3(P2O7)2", "space_group": "P2_1/c", "property": "band gap", "method": {"name": "HSE06, without phonons or spin–orbit coupling", "program": "dft"}, "notes": ["The least direct gap is taken within one spin.", "Excitations within a partly filled d shell can absorb light far below this gap.", "Coordinates of k are in the reciprocal axes of the conventional cell.", "The remaining notes are on the crystal's structure and ground state.", "r²SCAN+U can choose the wrong magnetic order, or give one to a crystal that really has none."], "caution": "The crystal's structure or ground state is in some doubt; see the notes after the results.", "structure": {"cell": {"a": 7.589, "b": 7.719, "c": 9.598, "beta": 111.56}, "sites": [["Ca", "2a", 0, 0, 0], ["Mn", "2b", 0.5, 0, 0], ["Mn", "4e", 0.3071, 0.1198, 0.4682], ["P", "4e", 0.1002, 0.0705, 0.706], ["P", "4e", 0.3707, 0.7054, 0.1898], ["O", "4e", 0.097, 0.5297, 0.799], ["O", "4e", 0.119, 0.1992, 0.5934], ["O", "4e", 0.1735, 0.6142, 0.1724], ["O", "4e", 0.2257, 0.1188, 0.8685], ["O", "4e", 0.3149, 0.6246, 0.6062], ["O", "4e", 0.4655, 0.5845, 0.113], ["O", "4e", 0.4802, 0.7173, 0.3573]], "relaxed_in": "r²SCAN+U (U = 1.7 eV on Mn)", "starting_structure": "a calculated one from the Materials Project"}, "values": {"band_gap_eV": 5.27, "gap_type": "between opposite spins", "valence_top_at": "zone-boundary point k = (0.5, 0, 0)", "conduction_bottom_at": "Γ", "least_direct_gap_eV": 5.42, "least_direct_gap_at": "Γ", "sizes_of_the_largest_moments_within_atomic_spheres_μB": {"Mn": 4.28}}, "ground_state": {"method": "r²SCAN+U", "program": "dft", "energy_above_hull_meV_per_atom": 10, "band_gap_eV": 4.2, "magnetic_order": "ferrimagnetic", "kind_of_order_is_decided_in_this_method": false}, "notes_on_the_results": {"notes": ["The valence top is in the minority spin, and the conduction bottom in the other.", "The remaining notes are on the crystal's structure and ground state.", "The magnetic order is undecided, since the lowest states are too close to rank with confidence.", "The gap depends on the order: in r²SCAN+U and on the same k-points, another state, with opposed spins and no net moment, has a gap that is 0.08 eV wider."], "on_the_method": {"known_error": "We have no test on such salts of divalent manganese, and in our tests on ten ionic halides without moments, to which it gave 4 to 6 eV, HSE06 was 1.1 to 2.6 eV narrower than the measured band gap."}}, "run_times": {"this_property": ["HSE06 single point with band energies (44 atoms, 12 k-points, bands at 6 k-points, spin-polarised): 61 s on 16 vCPUs (AMD EPYC)."]}}